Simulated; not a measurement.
{"kind": "a ferroelectric domain wall's energy and its barrier to moving", "material": "HfO₂", "phase": "the polar orthorhombic phase (Pca2₁), with its long axis a, its polar and spacer layers of oxygen stacked along b, and its polar axis c. Its non-polar parent is taken as the cubic fluorite", "condition": "a bulk crystal strained across its polar axis, by −1% in both directions, with c relaxed, as in a film", "wall": "180° wall on (100), with the tetragonal pattern reversed and the polar layers in register", "domains": "B is A under the operation (a,b,−c) about a cation's site of the cubic fluorite. The tetragonal pattern is the oxygen columns' alternating shift along a.", "route": "As the wall moves, the threefold oxygens pass through the cations' plane, into the next tetrahedron along c.", "method": "Plane-wave PAW DFT at 0 K, with no applied field and no zero-point energy, in our DFT code, whose builds are named with the runs below. The main method is r²SCAN+rVV10, on whose forces the structures were relaxed. The periodic cell has 120 sites and two walls, and is 52 Å long. Its first two vectors are the single domain's, and its third was free, under that domain's own stress, so that the energies are enthalpies. The two domains were joined at a plane and relaxed, from 1 start. The learned potential PET-MAD then relaxed 15 shaken or shifted copies of one wall, and DFT tried 2 of the other forms that it found. The step is a climbing elastic band of 7 images, on which one wall moves by 2.59 Å to its next like place, everywhere at once. PET-MAD relaxed 4 starting paths, and DFT 1 of them, with steps that the potential proposed. For those starts and steps, a rough term for long-range electric fields was added to the potential. All that was done again in r²SCAN and PBEsol, each from its own relaxed crystal. The values in LDA and HSE06 are single points on the main method's structures, stretched to each one's own lattice, which tend to agree better than separate relaxations would. Our DFT code's energies are on a 4×4×1 k-mesh through Γ, where the relaxations had it shifted, at a cutoff of 540 eV (510 in HSE06). Its search for lower electronic states was on for each of those points, which were closed shells, without spin. A real wall moves far more easily, by small nuclei and with the help of heat.", "numerical_checks": "In a few early wurtzites and PbTiO₃, VASP's wall energies and barriers on the same structures lay within 3% of these. In 19 walls a search three times as wide changed no energy by over 0.1%, and lowered no barrier by over 3.4 mJ/m² (7%). In short cells of 17 wurtzites and PbTiO₃ the RPA's wall energies lay 3 to 14% over r²SCAN's, and its barriers within 9%. In AgI, CuI and CuBr its energies were 25 to 290% higher, and its barriers up to 41%. In nine fluorites its energies lay within 3%, but for the Pbca wall's, which were about 10 mJ/m² (35 to 71%) lower, and its barriers were up to 54% higher. In longer cells GaN's values moved by under 1%, and the energy and barrier of PbTiO₃'s 90° wall by 1.5 and 11%.", "series": ["The 180° wall on (100), with the tetragonal pattern reversed and the polar layers in register, moving so that the threefold oxygens pass through the cations' plane, into the next tetrahedron along c, in bulk HfO₂ that is strained across its polar axis, changing the biaxial strain"], "lab_check": "No measured wall energy, barrier or binding energy was found for HfO₂ or ZrO₂, so these values are unchecked. Of the first twelve 180° walls calculated in Hf₀.₅Zr₀.₅O₂, the main method's lowest is the one that is locally Pbca, which is the one that has been imaged (PMC8814215). That is a weak test, since earlier calculations agree. A preprint's line scans find more La at two of HfO₂'s walls than in the domains (arXiv:2603.15041), and our mark, set beforehand, was that La paired with a vacancy binds by over 0.05 eV at more than half of the walls. It does so at four of the six that were calculated, one of them by only 0.07 eV, and the other two give no binding, since the vacancy hops. That too is weak, as it tests only a sign, and our rule for telling a hop was settled after those runs.", "wall_energy_mJ_per_m2": {"r²SCAN+rVV10": 226.3, "r²SCAN": 246.8, "PBEsol": 222.2, "LDA": 222.2, "HSE06": 269.5}, "energy_of_the_higher_form_that_the_plain_join_relaxed_to_mJ_per_m2": {"r²SCAN+rVV10": 251.0, "LDA": 253.6, "HSE06": 285.3}, "barrier_to_one_step_mJ_per_m2": {"r²SCAN+rVV10": 37.8, "r²SCAN": 34.2, "PBEsol": 40.0, "LDA": 48.8, "HSE06": 38.1}, "agreement": "The methods agree on the sign of the wall's energy, and span 18% of the largest value. The methods agree on the sign of the barrier, and span 30% of the largest value.", "frame": "The wall lies in the xy plane, with the domain A above it and B below, and a step moves it upwards, so that B grows. From the non-polar parent, A's cations are shifted against its anions towards +x, and B's towards −x, and at a 90° wall both towards +z as well. A row is a line of atoms along x.", "in_r²SCAN+rVV10": {"single_domain": {"lattice_Å": {"a": 5.179, "b": 4.967, "c": 5.076}, "tensile_stress_GPa": {"a": -5.3, "b": -5.1, "c": 0.0}, "change_of_polarisation_as_the_wall_passes_by_Berry_phases_µC_per_cm2": 134.8}, "expansion_across_the_wall_pm": -5, "offset_of_A's_cation_lattice_from_B's_along_x_and_y_pm": [-19, 0], "rows_across_the_wall": {"columns": "element, height above the wall (Å), shift along x (Å) from the middle of its four cations in the cubic parent", "rows": ["O -7.8 0.591", "O -7.8 -0.001", "O -5.2 0.599", "O -5.2 -0.004", "O -2.6 0.647", "O -2.6 -0.018", "O 0.0 -1.269", "O 0.0 0.000", "O 2.6 -0.647", "O 2.6 0.018", "O 5.2 -0.599", "O 5.2 0.004", "O 7.8 -0.591", "O 7.8 0.001"]}, "bonds_and_charges": {"about": "An ion's neighbours are the counter-ions within 1.27 times the mean of its three shortest bonds.", "in_a_domain": {"Hf": {"ions_by_number_of_neighbours": {"7": 4}, "shortest_mean_longest_bond_Å": [2.019, 2.134, 2.212], "least_and_most_Bader_charge": [2.73, 2.73]}, "O": {"least_and_most_Bader_charge": [-1.37, -1.36]}}, "within_2.9_Å_of_the_wall": {"O": {"least_and_most_Bader_charge": [-1.38, -1.34]}, "Hf": {"ions_by_number_of_neighbours": {"7": 4}, "shortest_mean_longest_bond_Å": [2.004, 2.144, 2.313], "least_and_most_Bader_charge": [2.72, 2.72]}}, "the_same_at_the_top_of_the_step": {"Hf": {"ions_by_number_of_neighbours": {"6": 1, "7": 3}, "shortest_mean_longest_bond_Å": [1.989, 2.135, 2.302], "least_and_most_Bader_charge": [2.72, 2.73]}, "O": {"least_and_most_Bader_charge": [-1.37, -1.34]}}}, "step": {"wall's_area_in_the_cell_Å2": 25.2, "images'_energies_meV": [0, 17, 49, 60, 47, 59, 49, 17, 0], "share_of_the_step's_dipole_by_formal_charges": [0.0, 0.11, 0.22, 0.31, 0.51, 0.69, 0.79, 0.91, 1.0], "furthest_move": "O, by 0.75 Å", "order": "The cell's 2 moving rows go partly out of step.", "field_that_would_tilt_every_image_below_the_start_to_first_order_MV_per_cm": 4.1}}, "in_r²SCAN": {"lattice_Å": {"a": 5.194, "b": 4.98, "c": 5.09}, "tensile_stress_GPa": {"a": -5.0, "b": -5.0, "c": 0.0}, "change_of_polarisation_as_the_wall_passes_by_Berry_phases_µC_per_cm2": 136.8}, "in_PBEsol": {"lattice_Å": {"a": 5.176, "b": 4.967, "c": 5.075}, "tensile_stress_GPa": {"a": -5.0, "b": -4.8, "c": 0.0}, "change_of_polarisation_as_the_wall_passes_by_Berry_phases_µC_per_cm2": 134.5}, "band_edges": {"about": "On the k-mesh, with the potentials lined up in the middles of the domains.", "r²SCAN+rVV10": {"gap_of_a_single_domain_eV": 4.991, "gap_of_the_cell_with_walls_eV": 4.742, "shifts_of_its_valence_and_conduction_edges_eV": [0.19, -0.06]}, "HSE06": {"gap_of_a_single_domain_eV": 6.124, "gap_of_the_cell_with_walls_eV": 5.888, "shifts_of_its_valence_and_conduction_edges_eV": [0.18, -0.06]}}, "structure_in_r²SCAN+rVV10": {"about": "The atoms within 5.5 Å of the plane where the domains were joined, in Å.", "cell": [[5.076, 0.0, 0.0], [0.0, 4.967, 0.0], [-0.079, -0.098, 51.707]], "atoms": ["Hf 0.092 -0.086 -4.981", "Hf 2.627 2.583 -5.326", "O 1.357 3.513 -3.805", "O 3.897 3.519 -3.926", "O -0.572 0.867 -3.209", "O 1.957 0.871 -4.488", "Hf 0.098 2.585 -2.395", "Hf 2.630 -0.088 -2.737", "O 1.351 3.967 -1.243", "O 3.892 3.926 -1.337", "O -0.486 1.667 -0.564", "O 1.983 1.647 -1.922", "Hf 0.127 -0.102 0.171", "Hf 2.628 2.574 -0.156", "O 1.261 3.311 1.297", "O 3.799 3.659 1.297", "O 0.271 0.736 2.044", "O 2.250 0.736 0.550", "Hf -0.107 2.574 2.749", "Hf 2.394 -0.102 2.423", "O 1.170 3.967 3.837", "O 3.705 3.926 3.931", "O 0.538 1.647 4.516", "O 3.007 1.667 3.158", "Hf -0.109 -0.088 5.331", "Hf 2.423 2.585 4.989"]}, "run_times": ["r²SCAN+rVV10 relaxation of the unit cell in our DFT code, with starts or steps proposed by the learned potential PET-MAD, and its Berry phases, 2 runs (12 atoms): 73 to 95 s each on 8 vCPUs (AMD EPYC).", "r²SCAN+rVV10 relaxations and elastic bands of a clean wall in our DFT code, with starts or steps proposed by the learned potential PET-MAD and a rough term for long-range fields (120 atoms): 3,328 s on 16 vCPUs (AMD EPYC).", "r²SCAN+rVV10 single points in our DFT code, with a search for lower electronic states (120 atoms): 1,635 s on 16 vCPUs (AMD EPYC).", "LDA relaxation of the unit cell in our DFT code, with starts or steps proposed by the learned potential PET-MAD, and its Berry phases, 2 runs (12 atoms): 55 to 97 s each on 8 vCPUs (AMD EPYC).", "LDA single points in our DFT code, with a search for lower electronic states (120 atoms): 355 s on 16 vCPUs (AMD EPYC).", "HSE06 relaxation of the unit cell in our DFT code, with starts or steps proposed by the learned potential PET-MAD, 2 runs (12 atoms): 63 to 91 s each on 8 vCPUs (AMD EPYC).", "HSE06 single points in our DFT code, with a search for lower electronic states (120 atoms): 177 s on one H200.", "r²SCAN relaxation of the unit cell in our DFT code, with starts or steps proposed by the learned potential PET-MAD, and its Berry phases, 2 runs (12 atoms): 61 to 95 s each on 8 vCPUs (AMD EPYC).", "r²SCAN relaxations and elastic bands of a clean wall in our DFT code, with starts or steps proposed by the learned potential PET-MAD and a rough term for long-range fields (120 atoms): 2,007 s on 16 vCPUs (AMD EPYC).", "r²SCAN single points in our DFT code, with a search for lower electronic states (120 atoms): 1,424 s on 16 vCPUs (AMD EPYC).", "PBEsol relaxation of the unit cell in our DFT code, with starts or steps proposed by the learned potential PET-MAD, and its Berry phases, 2 runs (12 atoms): 63 to 70 s each on 8 vCPUs (AMD EPYC).", "PBEsol relaxations and elastic bands of a clean wall in our DFT code, with starts or steps proposed by the learned potential PET-MAD and a rough term for long-range fields (120 atoms): 2,660 s on 16 vCPUs (AMD EPYC).", "PBEsol single points in our DFT code, with a search for lower electronic states (120 atoms): 355 s on 16 vCPUs (AMD EPYC)."]}